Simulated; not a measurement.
{"material": "amorphous Si₅₁Al₄₉ oxynitride with 31% N", "nominal_atomic_percent": {"Al": 19.45, "N": 18.7, "O": 41.61, "Si": 20.24}, "how_its_cells_were_made": "The learned potential PET-MAD-S 1.6 cooled 6 melts of about 100 atoms (starting temperature 3700 to 4300 K) at 82 to 94 K/ps, with its pressure corrected to DFT's, to 45% of their starting temperature, and then to 300 K in a few ps. VASP, in r²SCAN+rVV10 without spin, then relaxed each glass's atoms and volume at 0 K. Springs kept the hot anions from pairing. So fast a quench leaves more disorder than a real glass has, and the composition may really crystallise or unmix.", "cells": 6, "density": {"method": "The volume that VASP's r²SCAN+rVV10 gave after the learned potential's quench.", "known_error": "It was 4% from the measured density (root mean square) in 45 oxide glasses and dense films.", "g_per_cm3": 2.92}, "thermal_conductivity": {"method": "Calculated by the harmonic theory of Allen and Feldman, in r²SCAN+rVV10 without spin, by our plane-wave PAW DFT code. That relaxed each cell's atoms again at its volume, to 0.003 eV/Å, and found its force constants by perturbation theory, at 500 eV and Γ. They were interpolated to 4×4×4 wavevectors, with the long-ranged forces of the Born charges. A mode's diffusivity sums its couplings to the others by the heat flux, and we gave that sum's delta function a Gaussian's standard deviation of 1.6 to 1.7 meV, which is four spacings of the lower half of the modes. The modes have Bose–Einstein statistics, and the structure is frozen at every temperature. Anharmonicity, the long free paths of sound waves, any electrons' heat and a film's interfaces are left out.", "known_error": "It usually reads low, and it failed its check on films. For about 55 bulk oxide glasses at room temperature, it gave a median 0.8 of the measured value, and 0.65 to 1.1 for eight in ten. About a quarter of those were measured as diffusivities, which we multiplied by our own heat capacities. For 19 oxide and nitride films the median was 0.8 too, but that range was 0.5 to 1.6, and it predicted the changes between one laboratory's films no better than assuming none. In–Zn and In–Ga–Zn oxides read 0.45 to 0.75, and no oxide of Hf or Zr could be checked. Other temperatures are nearly unchecked, and the cold values can be much lower still, as Si₃N₄'s was at 100 K.", "numerical_tests": "In tests on three to fourteen oxide cells each, other k-points, a higher cutoff or HSE06 moved the value at 300 K by under 2%. Twice the atoms moved Al₂O₃'s by 2%, and SiO₂'s by −1 ± 8%. VASP's force constants, with our own sum, agreed within 3% in two cells.", "cautions": ["Some of these results are doubtful; see the notes after them."], "at_300_k_w_per_m_k": 1.23, "its_standard_error_over_the_cells": 0.04, "by_cell_at_300_k_w_per_m_k": {"1": 1.15, "2": 1.11, "3": 1.32, "4": 1.32, "5": 1.27, "6": 1.2}, "thermal_diffusivity_at_300_k_mm2_per_s": 0.566, "by_temperature_w_per_m_k": {"100 K": 0.485, "150 K": 0.757, "200 K": 0.963, "250 K": 1.12, "300 K": 1.23, "400 K": 1.38, "500 K": 1.47, "600 K": 1.53}, "notes_on_the_results": {"cautions": ["In cells 1 and 4, halving or doubling the Gaussian changes the value at 100 K by 10 to 12%."]}}, "minimum_thermal_conductivity": {"method": "Cahill and Pohl's formula, for comparison, with the speeds of sound from Voigt's averages of VASP's r²SCAN+rVV10 elastic constants. For those a learned potential proposed how the ions follow a strain.", "known_error": "For about 75 oxides and nitrides, the value at 300 K was a median 1.0 times the measured one, and 0.7 to 1.6 for eight in ten. Such cells' Young's moduli average about a fifth under the measured ones, so the speeds are probably a tenth low.", "longitudinal_and_transverse_speeds_km_per_s": [8.03, 4.64], "at_300_k_w_per_m_k": 1.4, "at_high_temperature_w_per_m_k": 1.9}, "thermodynamics": {"method": "Our harmonic sums over the same r²SCAN+rVV10 modes of our DFT code, at constant volume.", "known_error": "They weren't checked against measurements. They leave out anharmonicity, expansion, the glass transition and the configurational entropy.", "heat_capacity_j_per_g_k": {"100 K": 0.215, "150 K": 0.378, "200 K": 0.522, "250 K": 0.644, "300 K": 0.744, "400 K": 0.891, "500 K": 0.986, "600 K": 1.05}, "vibrational_entropy_at_300_k_j_per_k_and_mole_of_atoms": 12.4, "zero_point_energy_mev_per_atom": 100.0}, "vibrations": {"method": "Our sums over the same harmonic r²SCAN+rVV10 modes and Allen–Feldman diffusivities of our DFT code, with the cells pooled. A participation ratio is 1 where all atoms share a mode's energy equally.", "known_error": "They weren't checked against measurements. In four cells of various glasses, VASP's wavenumbers agreed within about 5 cm⁻¹ (root mean square). So small a cell describes the lowest band poorly, and overstates a localised mode's participation ratio.", "columns": ["per cent of the modes", "their mean diffusivity in mm²/s", "per cent of the conductivity at 300 K", "their mean participation ratio at Γ", "per cent of the infrared intensity at Γ, by the Born charges of every cell"], "by_wavenumber_per_cm": {"0 to 100": [2.1, 1.452, 8.7, 0.35, 0.2], "100 to 200": [10.3, 0.769, 22.2, 0.47, 1.2], "200 to 300": [13.5, 0.664, 23.3, 0.46, 3.0], "300 to 400": [13.8, 0.586, 18.9, 0.48, 5.7], "400 to 500": [11.6, 0.464, 10.9, 0.46, 9.0], "500 to 600": [9.4, 0.426, 6.8, 0.42, 8.3], "600 to 700": [8.9, 0.331, 4.1, 0.35, 10.1], "700 to 800": [7.9, 0.241, 2.1, 0.29, 15.2], "800 to 900": [7.2, 0.213, 1.3, 0.2, 15.8], "900 to 1000": [5.8, 0.192, 0.7, 0.15, 13.0], "1000 to 1100": [5.9, 0.216, 0.6, 0.13, 12.0], "1100 to 1200": [3.2, 0.244, 0.3, 0.11, 5.7], "1200 to 1300": [0.3, 0.057, 0.0, 0.02, 0.8], "1300 to 1400": [0.1, 0.023, 0.0, 0.01, 0.1]}}, "dielectric_response": {"method": "Perturbation theory in r²SCAN+rVV10 by our DFT code, on a shifted 2×2×2 mesh, with the ions' part from the harmonic modes at Γ. One soft mode can dominate that part in a cell, so these are medians over every cell.", "known_error": "These weren't themselves checked against measurements. In 356 oxide cells both constants were a median 2% above those of a method in VASP, whose static constant erred by about 25% against measured oxides. That one was 1.6 to 1.8 times too high for five of nine films with much La or Zr, and only 0.4 to 0.6 of the four highest measured constants, those of Nb₂O₅, SrTa₂O₆, LaLuO₃ and a bismuth borate.", "electronic_dielectric_constant": 3.05, "static_dielectric_constant": 7.82, "mean_born_charges_e": {"Al": 2.77, "N": -2.17, "O": -1.88, "Si": 3.2}}, "run_times": ["r²SCAN+rVV10 relaxation, perturbation theory with a field and Allen–Feldman sums in our DFT code, 6 runs (98 to 101 atoms): 323 to 437 s each on 16 vCPUs (AMD EPYC)."]}